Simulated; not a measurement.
{"formula": "YZn2", "space_group": "Imma", "property": "Bader charges", "method": {"name": "r²SCAN, with Bader's analysis of the density", "program": "our DFT code", "known_error": "In our tests on over 100 crystals, our DFT code's and VASP's mean charges of an element differed by 0.01 e in the median, and by about 0.3 e at most, in perchlorates, where our DFT code's match a calculation with all the electrons."}, "notes": ["A Bader charge is not an oxidation state: in a salt it's usually smaller, and in an alloy it also counts how the atoms share the space.", "Our own script averages the atoms' charges, and gives any maximum of the density on a bond between two like atoms of a non-metal or metalloid to those atoms.", "Electrons between the atoms, as in an electride, count as an atom's unless the density has a maximum there."], "values": {"mean_charges_e": {"Y": 1.63, "Zn": -0.81}, "mean_basin_volumes_Å3": {"Y": 16.6, "Zn": 21.3}}, "structure": {"cell": {"a": 4.426, "b": 7.1, "c": 7.53}, "sites": [["Y", "4e", 0, 0.25, 0.0285], ["Zn", "8h", 0, 0.0427, 0.666]], "relaxed_in": "r²SCAN", "starting_structure": "a calculated one from the Open Quantum Materials Database"}, "ground_state": {"method": "r²SCAN", "program": "our DFT code", "energy_above_hull_meV_per_atom": 0, "magnetic_order": "none"}, "run_times": {"this_property": ["Our DFT code, r²SCAN single point with Bader charges (6 atoms, 768 k-points): 18 s on 4 vCPUs (AMD EPYC)."]}}